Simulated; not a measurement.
{"formula": "Bi2I4O13", "space_group": "P2_12_12_1", "property": "relaxed structure and ground state", "method": {"name": "vdW-DF2", "program": "VASP 6.6.1", "in_general": "The crystal is relaxed with density functional theory in VASP, a plane-wave PAW code, using vdW-DF2, a nonlocal van der Waals functional, with spin. DFT starts from a learned potential's guess (PET-MAD or PET-OMat) where that lies near the starting structure, and from the starting structure too where the guess goes far. A few collinear magnetic orders are tried wherever a moment survives, and the relaxation keeps the starting symmetry unless such an order lowers it. All this is at 0 K, for perfectly ordered crystals, without zero-point energy, spin–orbit coupling or a Hubbard U. VASP gives the energies, forces and stresses, and our own optimiser moves the atoms and the cell, with the stress corrected for the finite cutoff.", "caveats": ["Spin–orbit coupling, which is left out, may narrow this gap. In our tests on 266 insulators with bismuth, pooled over methods from PBE and r²SCAN to hybrids and G₀W₀, it took 0.45 eV off the gap in the median, and up to 1.7."]}, "structure": {"cell": {"a": 5.923, "b": 12.742, "c": 17.431}, "sites": [["Bi", "4a", 0.2087, 0.1536, 0.1751], ["Bi", "4a", 0.2335, 0.5142, 0.2026], ["I", "4a", 0.0539, 0.1394, 0.9703], ["I", "4a", 0.116, 0.5459, 0.9259], ["I", "4a", 0.1859, 0.8311, 0.2374], ["I", "4a", 0.2426, 0.833, 0.9093], ["O", "4a", 0.026, 0.0677, 0.3975], ["O", "4a", 0.0469, 0.5066, 0.5578], ["O", "4a", 0.0448, 0.6304, 0.4252], ["O", "4a", 0.0637, 0.164, 0.5582], ["O", "4a", 0.0714, 0.5333, 0.8193], ["O", "4a", 0.0872, 0.9403, 0.5509], ["O", "4a", 0.0834, 0.3329, 0.2013], ["O", "4a", 0.0921, 0.8457, 0.8141], ["O", "4a", 0.0938, 0.2888, 0.3907], ["O", "4a", 0.0878, 0.9851, 0.2227], ["O", "4a", 0.1036, 0.1511, 0.8144], ["O", "4a", 0.1343, 0.6683, 0.2622], ["O", "4a", 0.195, 0.7171, 0.5592]], "relaxed_in": "vdW-DF2", "starting_structure": "a measured one from the Crystallography Open Database", "before_relaxation": {"space_group": "P2_12_12_1", "cell": {"a": 5.683, "b": 12.394, "c": 16.849}, "sites": [["Bi", "4a", 0.216, 0.1559, 0.175], ["Bi", "4a", 0.2277, 0.5123, 0.2027], ["I", "4a", 0.0604, 0.1405, 0.97], ["I", "4a", 0.1202, 0.547, 0.9276], ["I", "4a", 0.1887, 0.8279, 0.2353], ["I", "4a", 0.236, 0.8325, 0.9115], ["O", "4a", 0.0286, 0.0683, 0.3987], ["O", "4a", 0.0369, 0.5066, 0.5579], ["O", "4a", 0.0416, 0.632, 0.4238], ["O", "4a", 0.0634, 0.1642, 0.5576], ["O", "4a", 0.0818, 0.537, 0.8196], ["O", "4a", 0.0861, 0.9418, 0.5498], ["O", "4a", 0.0867, 0.3312, 0.2025], ["O", "4a", 0.0867, 0.8439, 0.8164], ["O", "4a", 0.0963, 0.2881, 0.3918], ["O", "4a", 0.0968, 0.9816, 0.2249], ["O", "4a", 0.1012, 0.1552, 0.8149], ["O", "4a", 0.1296, 0.6646, 0.2623], ["O", "4a", 0.1964, 0.7158, 0.5593]]}}, "values": {"volume_Å3_per_atom": 17.31, "density_g_per_cm3": 5.72, "formation_energy_eV_per_atom": -0.687, "band_gap_eV": 3.0, "least_direct_gap_eV": 3.0, "magnetic_order": "none"}, "measured": ["Measured at 163 K: a = 5.683 Å, b = 12.394 Å and c = 16.849 Å (Cao et al., Inorganic Chemistry, 2011; COD 4327180). The relaxed volume is 10.8% larger. In the measured cell, the relaxed fractional coordinates put every atom within 0.08 Å of its measured place."], "notes_on_the_results": {"notes": ["Relaxed Bi₂I₄O₁₃: space group P2_12_12_1, 76 atoms in the primitive cell, 17.31 Å³ per atom, 5.72 g/cm³", "Neighbours: Bi1 has 7 O at 2.31 to 2.75 Å [1 more O at 3.21 Å]. Bi2 has 7 O (5 at 2.30 to 2.48 and 2 at 2.79 to 2.85 Å) [1 more O at 3.05 Å]. I1, I2 and I4 have 3 O at 1.85 to 1.92 Å [IO₃ trigonal pyramid]. I3 has 4 O at 1.85 to 2.14 Å. O1, O3 and O5 have 1 I at 1.88 to 1.92 Å and 1 Bi at 2.32 to 2.42 Å (I–O–Bi 121 to 142°). O2, O6 and O13 have 1 I at 1.85 to 1.86 Å and 1 Bi at 2.67 to 2.85 Å (I–O–Bi 115 to 135°). O4, O9 and O11 have 1 I at 1.85 to 1.86 Å. O7, O10 and O12 have 1 I at 1.92 to 2.14 Å and 2 Bi at 2.30 to 2.48 Å. O8 has 1 I at 1.89 Å and 2 Bi at 2.70 and 2.79 Å. The shortest Bi–Bi distance is 3.82 Å.", "Formation energy: −0.687 eV per atom, from rhombohedral Bi (space group R-3m), solid I₂ (space group Cmce) and O₂ molecules.", "Magnetism: no moments survive from a start with parallel spins.", "Band gap (vdW-DF2): 3.00 eV, direct, at Γ. Spin–orbit coupling, which is left out, may narrow this gap. In our tests on 266 insulators with bismuth, pooled over methods from PBE and r²SCAN to hybrids and G₀W₀, it took 0.45 eV off the gap in the median, and up to 1.7."]}, "run_times": {"this_calculation": ["The learned potential PET-MAD, first guess at the structure, which DFT may not use (76 atoms): 23 s on 4 vCPUs (AMD EPYC).", "VASP, vdW-DF2 single point (76 atoms, 6 k-points, spin-polarised, light settings): 15 min on 32 vCPUs (AMD EPYC).", "The learned potential PET-OMat, finite-difference Hessian to precondition DFT's relaxation, 2 runs (76 atoms): 40 to 42 s each on 4 vCPUs (AMD EPYC).", "VASP, vdW-DF2 relaxation, 2 runs (76 atoms): 51 min (16 k-points, 3 steps) and 88 min (6 k-points, 10 steps) on 32 vCPUs (AMD EPYC).", "VASP, vdW-DF2 single point with band energies (76 atoms, 8 k-points, bands at 36 k-points): 53 min on 32 vCPUs (AMD EPYC).", "Together these used 111 vCPU-hours."]}}